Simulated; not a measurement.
{"formula": "In2Te2S", "space_group": "C2/m", "property": "lattice thermal conductivity", "of": {"temperature_K": 300}, "method": {"name": "harmonic phonons by finite displacements in r²SCAN+rVV10", "program": "Our DFT code for the forces and phonopy 4.13 for the interpolation, with our own scripts for the force constants and sums", "known_error": "In our tests of r²SCAN, 11 of 136 crystals with a measured structure had an imaginary mode, and in 7 crystals whose lowest mode was at 20i to 73i cm⁻¹, VASP's lay within 9 cm⁻¹ of it."}, "notes": ["The values leave out spin–orbit coupling.", "The remaining notes are on the crystal's structure and ground state.", "The gap in r²SCAN+rVV10 is typically 20 to 30% too narrow, by our tests.", "With spin–orbit coupling a gap in r²SCAN+rVV10 is usually too narrow, so it needn't be nearer the real one than the gap without."], "caution": "Some of these results are doubtful; see the notes after them.", "values": {"conductivity_W_per_m_K": null}, "structure": {"cell": {"a": 15.414, "b": 4.317, "c": 11.884, "beta": 118.47}, "sites": [["In", "4i", 0.1514, 0, 0.0056], ["In", "4i", 0.2192, 0, 0.3619], ["Te", "4i", 0.1454, 0, 0.5438], ["Te", "4i", 0.3676, 0, 0.1578], ["S", "4i", 0.0816, 0, 0.1502]], "relaxed_in": "r²SCAN+rVV10", "starting_structure": "a calculated one from the Alexandria database"}, "ground_state": {"method": "r²SCAN+rVV10", "program": "our DFT code", "energy_above_hull_meV_per_atom": 65, "magnetic_order": "none"}, "notes_on_the_results": {"notes": ["No conductivity was calculated, since the Boltzmann equation needs every phonon to be real.", "There are imaginary modes at 4 of the 6 wavevectors that were calculated. The lowest calculated mode is 31i cm⁻¹ at Γ. It has 97% of its kinetic energy on S, and moves the atoms mostly along b. S moves furthest. So the crystal would distort at 0 K, unless zero-point motion prevents it. Heat can make such a structure stable, which harmonic phonons can't show."]}, "run_times": {"this_property": ["Our DFT code, r²SCAN+rVV10 single point (10 atoms, 80 k-points): 30 s on 4 vCPUs (AMD EPYC).", "Our DFT code, r²SCAN+rVV10 single point, 82 runs: from 9 s (10 atoms, 80 k-points) to 52 s (20 atoms, 40 k-points) on 16 vCPUs, summing to 31 min.", "Our DFT code, r²SCAN DFPT permittivity and Born charges with their ground state (10 atoms, 54 k-points, 225-point k-mesh for the density and further k-points of its own for the field's response): 2.2 min on 16 vCPUs (AMD EPYC).", "phonopy, phonon spectrum and thermal properties from given force constants (10 atoms): 3 s on 4 vCPUs (Intel Xeon).", "phonopy, phonon density of states from given force constants (10 atoms): 2 s on 4 vCPUs (Intel Xeon).", "Together these used 8.8 vCPU-hours."]}}